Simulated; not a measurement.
{"formula": "Hf2ZnAl3", "space_group": "R-3m", "property": "electric field gradients and quadrupole couplings", "method": {"name": "r²SCAN", "program": "dft", "known_error": "In our tests on 74 crystals, 83 quadrupole couplings of various elements lay typically 10% from the measured ones, and within 25% four times in five, though small ones can be far off."}, "notes": ["The gradients are for atoms at rest. Vzz is the tensor's principal value of largest size. A coupling is the size of eQVzz/h, for the isotope's tabulated quadrupole moment Q (Stone, IAEA, INDC(NDS)-0833, 2021).", "Spin–orbit coupling is left out, which can move the gradients at and beside Hf. In our tests it moved some heavy elements' by next to nothing, and Bi's in Bi₂Se₃ by over half."], "caution": "Some of these results are doubtful; see the notes after them.", "structure": {"cell": {"a": 5.26, "c": 12.603}, "sites": [["Hf", "6c", 0, 0, 0.3756], ["Zn", "3a", 0, 0, 0], ["Al", "9d", 0.5, 0, 0.5]], "relaxed_in": "r²SCAN", "starting_structure": "a calculated one from the Materials Project"}, "values": {"sites": {"Hf": {"Vzz_1e21_V_per_m2": -3.29, "asymmetry": 0.0, "isotope": "177Hf", "quadrupole_coupling_size_MHz": 268, "highest_NQR_line_MHz": 57.5}, "Zn": {"Vzz_1e21_V_per_m2": 1.8, "asymmetry": 0.0, "isotope": "67Zn", "quadrupole_coupling_size_MHz": 5.3, "highest_NQR_line_MHz": 1.59}, "Al": {"Vzz_1e21_V_per_m2": 0.9, "asymmetry": 0.28, "Vzz_axis": "at 30° to its shortest bond (to Zn)", "isotope": "27Al", "quadrupole_coupling_size_MHz": 3.2, "highest_NQR_line_MHz": 0.945}}}, "ground_state": {"method": "r²SCAN", "program": "dft", "energy_above_hull_meV_per_atom": 0, "magnetic_order": "none"}, "notes_on_the_results": {"notes": ["By Löwdin's projections, Al's p orbital along the axis of Vzz holds 0.80 electrons, and the two across it 0.90 each on average. These counts move charge from anions to cations, so they compare only between sites with like neighbours, and to about 0.03 electron. In our tests an imbalance of under 0.2 electron followed the gradient poorly.", "At Hf and Zn, a coarser mesh of k-points may change the gradient by up to a quarter, or by 0.04 × 10²¹ V/m² where it is small."]}, "run_times": {"this_property": ["r²SCAN single point with electric field gradients (6 atoms, 16×16×16 k-mesh): 12 s on 16 vCPUs (AMD EPYC).", "r²SCAN single point with electric field gradients (6 atoms, 12×12×12 k-mesh): 17 s on 4 vCPUs (AMD EPYC).", "r²SCAN single point (6 atoms, 1,024 k-points): 11 s on 4 vCPUs (AMD EPYC).", "Together these used 5.1 vCPU-minutes."]}}